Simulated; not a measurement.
{"formula": "La3Ag5", "space_group": "Fdd2", "property": "plasma frequency and Fermi velocity", "method": {"name": "r²SCAN", "program": "The DFT code and BoltzTraP2 26.3.1", "known_error": "In our tests on 28 metals, its plasma frequencies missed the measured ones by 13% in the median and were mostly too high, most of all in the magnets Fe and FeSn, at 1.7 and 2.6 times the measured."}, "notes": ["BoltzTraP2 interpolated the bands from 1620 irreducible k-points. The sums over the Fermi surface are at 300 K, without spin–orbit coupling. The plasma frequency is Drude's, unscreened. All electrons are taken to have one mean free path λ, which isn't calculated. Correlations that make electrons heavier are left out."], "values": {"plasma_frequency_eV": 2.06, "rms_fermi_velocity_1e5_m_per_s": 2.33, "resistivity_times_mean_free_path_1e-16_ohm_m2": 29.5, "lowest_plasma_frequency_eV": 1.93, "highest_plasma_frequency_eV": 2.15, "resistivity_times_mean_free_path_along_best_axis_1e-16_ohm_m2": 27.8, "resistivity_times_mean_free_path_along_worst_axis_1e-16_ohm_m2": 31.3}, "structure": {"cell": {"a": 6.235, "b": 18.127, "c": 14.581}, "sites": [["La", "8a", 0, 0, 0], ["La", "16b", 0.0593, 0.1684, 0.5092], ["Ag", "8a", 0, 0, 0.4465], ["Ag", "16b", 0.0484, 0.1647, 0.0862], ["Ag", "16b", 0.0979, 0.1919, 0.8971]], "relaxed_in": "r²SCAN", "starting_structure": "a calculated one from the Alexandria database"}, "ground_state": {"method": "r²SCAN", "program": "dft", "energy_above_hull_meV_per_atom": 56, "magnetic_order": "none"}, "notes_on_the_results": {"notes": ["The plasma frequency is 2.15 eV along a, 2.11 along b and 1.93 along c, with a root mean square of 2.06. On their own k-mesh, these sums have 0.77 states per eV and atom at the Fermi level.", "The resistivity times λ is 27.8 × 10⁻¹⁶ Ω m² along a, 29.6 along b and 31.3 along c, with a harmonic mean of 29.5."]}, "run_times": {"this_property": ["r²SCAN single point with band energies, 10 runs (16 atoms, 160 k-points): from 43 s (bands at 44 k-points) to 4.5 min (bands at 810 k-points) on 16 vCPUs, summing to 27 min.", "BoltzTraP2, band interpolation and Boltzmann transport, 5 runs (16 atoms, 10 bands): from 2 s (259 irreducible k-points) to 16 s (1,620 irreducible k-points) on 4 vCPUs (AMD EPYC), summing to 29 s.", "Together these used 7.3 vCPU-hours."]}}